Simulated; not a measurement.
{"formula": "TaNb6Zn", "space_group": "Amm2", "property": "plasma frequency and Fermi velocity", "method": {"name": "r²SCAN", "program": "The DFT code and BoltzTraP2 26.3.1", "known_error": "In our tests on 28 metals, its plasma frequencies missed the measured ones by 13% in the median and were mostly too high, most of all in the magnets Fe and FeSn, at 1.7 and 2.6 times the measured."}, "notes": ["BoltzTraP2 interpolated the bands from 570 irreducible k-points. The sums over the Fermi surface are at 300 K, without spin–orbit coupling. The plasma frequency is Drude's, unscreened. All electrons are taken to have one mean free path λ, which isn't calculated. Correlations that make electrons heavier are left out."], "structure": {"cell": {"a": 3.363, "b": 9.161, "c": 9.152}, "sites": [["Ta", "2a", 0, 0, 0], ["Nb", "2a", 0, 0, 0.4973], ["Nb", "2b", 0.5, 0, 0.2479], ["Nb", "4d", 0, 0.2476, 0.2482], ["Nb", "4e", 0.5, 0.2494, 0.498], ["Zn", "2b", 0.5, 0, 0.7496]], "relaxed_in": "r²SCAN", "starting_structure": "a calculated one from the Alexandria database"}, "values": {"plasma_frequency_eV": 5.25, "rms_fermi_velocity_1e5_m_per_s": 4.07, "resistivity_times_mean_free_path_1e-16_ohm_m2": 8.31, "lowest_plasma_frequency_eV": 4.79, "highest_plasma_frequency_eV": 6.05, "resistivity_times_mean_free_path_along_best_axis_1e-16_ohm_m2": 5.91, "resistivity_times_mean_free_path_along_worst_axis_1e-16_ohm_m2": 10.5}, "ground_state": {"method": "r²SCAN", "program": "dft", "energy_above_hull_meV_per_atom": 53, "magnetic_order": "none"}, "notes_on_the_results": {"notes": ["The plasma frequency is 6.05 eV along a, 4.81 along b and 4.79 along c, with a root mean square of 5.25. On their own k-mesh, these sums have 1.12 states per eV and atom at the Fermi level.", "The resistivity times λ is 5.91 × 10⁻¹⁶ Ω m² along a, 10.3 along b and 10.5 along c, with a harmonic mean of 8.31."]}, "run_times": {"this_property": ["r²SCAN single point with band energies (8 atoms, 288 k-points, bands at 97 k-points): 44 s on 4 vCPUs (Intel Xeon).", "r²SCAN single point with band energies, 4 runs (8 atoms, 288 k-points): from 17 s (bands at 320 k-points) to 34 s (bands at 570 k-points) on 16 vCPUs (Intel Xeon), summing to 1.8 min.", "BoltzTraP2, band interpolation and Boltzmann transport, 3 runs (8 atoms): from 6 s (9 bands, 235 irreducible k-points) to 9 s (9 bands, 570 irreducible k-points) on 4 vCPUs (Intel Xeon), summing to 22 s.", "Together these used 33 vCPU-minutes."]}}